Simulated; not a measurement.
{"formula": "Cu12AuGa3", "space_group": "P4/mmm", "property": "relaxed structure and formation energy", "method": {"name": "r²SCAN", "program": "dft", "known_error": "On alloys and other crystals with few anions or none in our tests, it missed measured formation enthalpies by 0.05 eV per atom and volumes by 1.5% on average. Its competing phases and elements may have used any of our builds. Put on one zero, their energies agreed within 0.13 meV per atom in nine of ten, but about one magnetic run in fifty ended in another state."}, "notes": ["A learned potential took the relaxation's first steps, and DFT finished it. No distortion of lower symmetry was looked for, except any that an order of spins or orbitals brings, so the crystal may be unstable against one.", "The values with spin–orbit coupling rest on a further run, with no atom moved. All the others leave it out.", "The hull is built from a list of measured and predicted phases of these elements, in the same method. Most of those were relaxed by a learned potential and then loosely by DFT, which in a few left the potential's cell as it was.", "In our tests the cohesive energies of 22 transition metals missed by 0.4 eV per atom on average, and a compound carries its elements' errors in proportion.", "The states at the Fermi level are averaged over about 0.1 eV.", "A label such as Cu1 counts that element's sites, in the structure's order.", "The formation energy is relative to fcc Cu, fcc Au and α-Ga.", "Our list of phases has no other structure of this formula, so none was compared."], "values": {"formation_energy_eV_per_atom": -0.079, "energy_above_hull_meV_per_atom": 10, "cohesive_energy_eV_per_atom": 3.75, "band_gap_eV": 0.0, "states_at_fermi_level_per_eV_per_atom": 0.27, "unenhanced_sommerfeld_coefficient_mJ_per_K2_per_mol_of_atoms": 0.65, "density_g_per_cm3": 9.8, "volume_Å3_per_atom": 12.38, "magnetic_order": "none", "formation_energy_with_spin_orbit_eV_per_atom": -0.082, "band_gap_with_spin_orbit_eV": 0.0, "states_at_fermi_level_with_spin_orbit_per_eV_per_atom": 0.28, "dimensions_of_bonding": 3, "is_polar": false, "nearest_neighbours_Å": {"Cu–Ga": 2.55, "Cu–Cu": 2.56, "Cu–Au": 2.61}, "neighbours": {"Cu1": "4 Au at 2.61 Å and 8 Cu at 2.66 Å [cuboctahedron]", "Cu2, Cu3 and Cu5": "8 Cu at 2.56 to 2.61 Å and 4 Ga at 2.57 to 2.61 Å [cuboctahedron]", "Cu4": "2 Ga at 2.55 Å, 8 Cu (2 at 2.58, 4 at 2.61 and 2 at 2.66 Å) and 2 Au at 2.66 Å [cuboctahedron]", "Au": "12 Cu (4 at 2.61 and 8 at 2.66 Å) [cuboctahedron]", "Ga1 and Ga2": "12 Cu at 2.55 to 2.61 Å [cuboctahedron]"}, "shortest_distances_of_other_pairs_Å": {"Ga–Ga": 3.6, "Au–Ga": 3.67, "Au–Au": 3.69}, "lowest_mixture_of_other_formulas": [{"formula": "Cu3Ga", "space_group": "P6_3/mmc", "share_of_atoms": 0.75, "formation_energy_eV_per_atom": -0.105, "structure_is_from": "the Materials Project"}, {"formula": "Cu3Au", "space_group": "Pm-3m", "share_of_atoms": 0.25, "formation_energy_eV_per_atom": -0.041, "structure_is_from": "the Materials Project"}], "energy_above_that_mixture_meV_per_atom": 10}, "structure": {"cell": {"a": 3.69, "c": 14.541}, "sites": [["Cu", "1a", 0, 0, 0], ["Cu", "1b", 0, 0, 0.5], ["Cu", "2g", 0, 0, 0.2553], ["Cu", "4i", 0, 0.5, 0.1316], ["Cu", "4i", 0, 0.5, 0.3772], ["Au", "1c", 0.5, 0.5, 0], ["Ga", "1d", 0.5, 0.5, 0.5], ["Ga", "2h", 0.5, 0.5, 0.2526]], "relaxed_in": "r²SCAN", "before_relaxation": {"source": "a calculated one from the Alexandria database", "space_group": "P4/mmm", "cell": {"a": 3.694, "c": 15.026}, "sites": [["Cu", "1a", 0, 0, 0], ["Cu", "1b", 0, 0, 0.5], ["Cu", "2g", 0, 0, 0.255], ["Cu", "4i", 0, 0.5, 0.1309], ["Cu", "4i", 0, 0.5, 0.3762], ["Au", "1c", 0.5, 0.5, 0], ["Ga", "1d", 0.5, 0.5, 0.5], ["Ga", "2h", 0.5, 0.5, 0.2517]]}}, "notes_on_the_results": {"notes": ["The relaxed crystal is itself among the listed phases, one from Alexandria.", "No lower state came from starting with parallel spins."]}, "run_times": {"relaxation_and_ground_state": ["The learned potential PET-MAD, first guess at the structure, which DFT may not use (16 atoms): 16 s on 4 vCPUs (AMD EPYC).", "r²SCAN single point, 4 runs (16 atoms): from 10 s (196 k-points, light settings) to 22 s (196 k-points, spin-polarised, light settings) on 4 vCPUs (AMD EPYC), summing to 64 s.", "r²SCAN single point (16 atoms, 1,176 k-points): 25 s on 16 vCPUs (AMD EPYC).", "r²SCAN relaxation, 2 runs (16 atoms, 5 steps): 10 s (196 k-points) and 35 s (1,176 k-points) on 16 vCPUs (AMD EPYC).", "r²SCAN single point with band energies (16 atoms, 256 k-points, bands at 123 k-points): 19 s on 16 vCPUs (AMD EPYC).", "r²SCAN single point with density of states (16 atoms, 98 k-points, 784-point k-mesh for the density of states): 12 s on 16 vCPUs (Intel Xeon).", "r²SCAN+SOC single point with density of states (16 atoms, 98 k-points, 784-point k-mesh for the density of states): 48 s on 16 vCPUs (Intel Xeon).", "Together these used 45 vCPU-minutes."]}}